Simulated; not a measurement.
{"formula": "Mn2NiRh5B2", "space_group": "P4/mbm", "property": "orbital make-up of the electronic states", "method": {"name": "r²SCAN, with Löwdin's projections of the states", "program": "our DFT code", "known_error": "In our tests on 61 crystals, our DFT code and VASP agreed within 0.05 eV on a centre and 1 point on a share nine times in ten, but another choice of orbitals often changes a share by 10 to 60% of itself, and typically moves a centre by 0.1 eV, or by 0.3 for an early metal's d and 0.7 for a metal's p."}, "notes": ["Our DFT code projects the states on free atoms' orbitals, made orthogonal by Löwdin's method, and our own script averages over energy, so counts and shares are approximate.", "A shell's centre is the mean energy of the middle 80% of its filled states, over all its element's atoms, and its marks are the means around their 10% and 90% points. Its count includes its share of the bonds, so a formally empty shell has one too.", "Energies are from the Fermi level, and states are counted down to −12 eV, or −17 for B 2p. A shell may have gaps between its marks, so its centre is a mean and needn't be a level. Weight in a distant band can pull a mark far out, and the centre too.", "Densities of states are of both spins, and are converged to about 5%, except beside narrow peaks and in dips. Those at the Fermi level are averaged over about 0.1 eV, so beside a steep edge they take in its tail.", "The rest of the states lies in shells that aren't named, such as most elements' outer s, or in no orbital, as between the atoms. Most metals' empty p shells aren't projected on, so their neighbours' counts and shares take in part of that weight.", "The remaining notes are on the crystal's structure and ground state.", "r²SCAN can give a metal moments that are too large, or that the real one lacks, and can choose the wrong order."], "structure": {"cell": {"a": 9.241, "c": 2.874}, "sites": [["Mn", "4g", 0.1774, 0.6774, 0], ["Ni", "2a", 0, 0, 0], ["Rh", "2c", 0, 0.5, 0.5], ["Rh", "8j", 0.0699, 0.2139, 0.5], ["B", "4g", 0.3721, 0.8721, 0]], "relaxed_in": "r²SCAN", "starting_structure": "a calculated one from the Alexandria database"}, "values": {"filled_shells": {"Mn 3d": {"electrons_per_atom": 5.4, "centre_eV": -3.02, "lower_mark_eV": -4.7, "upper_mark_eV": -1.1}, "Ni 3d": {"electrons_per_atom": 8.6, "centre_eV": -2.11, "lower_mark_eV": -4.1, "upper_mark_eV": -0.5}, "Rh 4d": {"electrons_per_atom": 8.3, "centre_eV": -2.98, "lower_mark_eV": -5.7, "upper_mark_eV": -0.8}, "B 2p": {"electrons_per_atom": 2.4, "centre_eV": -4.82, "lower_mark_eV": -6.6, "upper_mark_eV": -1.6}}, "states_at_the_fermi_level_per_eV_per_atom": 0.46, "mean_states_per_eV_per_atom_in_ranges_from_the_fermi_level": {"−1.5 to 0 eV": 1.09, "−0.3 to 0 eV": 0.51, "0 to 0.3 eV": 0.45, "0 to 1.5 eV": 0.41}, "shares_at_the_fermi_level_percent": {"Rh 4d": 55, "Ni 3d": 23, "Mn 3d": 7, "B 2p": 5, "the rest": 10}, "states_at_the_fermi_level_per_eV_per_atom_of_its_element": {"Mn 3d": 0.15, "Ni 3d": 1.05, "Rh 4d": 0.5, "B 2p": 0.12}}, "ground_state": {"method": "r²SCAN", "program": "our DFT code", "energy_above_hull_meV_per_atom": 0, "magnetic_order": "ferrimagnetic"}, "notes_on_the_results": {"notes": ["Within 1.5 eV of the Fermi level the density of states, per eV and atom and averaged over about 0.1 eV, is highest (1.41) at −0.75 eV. Within 1.5 eV of the Fermi level it is lowest (0.29) at +0.90 eV."]}, "run_times": {"this_property": ["Our DFT code, r²SCAN single point with density of states (40 atoms, 7×7×7 k-mesh, 13×13×13 k-mesh for the density of states, spin-polarised): 30 min on 16 vCPUs (Intel Xeon)."]}}